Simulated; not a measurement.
{"formula": "RbMnPO4", "space_group": "P2_1", "property": "altermagnetism and spin splitting", "method": {"name": "r²SCAN+U (U = 1.7 eV on Mn)", "program": "dft", "known_error": "Its classing of a given order agreed with a second analysis for all 137 antiferromagnets in our tests, and r²SCAN overstated the largest splitting by 40% in the one metal that we set against photoemission (Yang et al., arXiv:2405.12575)."}, "notes": ["These values belong to the calculated collinear order, which may well not be the real one, and another order would have others.", "A mean splitting is over a k-mesh with points where symmetry allows no splitting, which in our tests made it typically 5% too low, and can hide most of a small one.", "The remaining notes are on the crystal's structure and ground state.", "In our tests on oxides of divalent Mn or Ni, the gap in r²SCAN with a U was mostly too narrow, by up to 1.8 eV.", "r²SCAN+U can choose the wrong magnetic order, or give one to a crystal that really has none."], "caution": "Some of these results are doubtful; see the notes after them.", "values": {"is_altermagnet": true, "largest_spin_moment_within_a_sphere_μB": 4.1, "wave_type": "d", "mean_splitting_in_the_top_1_eV_of_filled_states_eV": 0.012, "mean_splitting_in_the_bottom_1_eV_of_empty_states_eV": 0.003, "largest_splitting_in_those_filled_states_eV": 0.055, "is_clearly_below_other_sorts_of_order": false, "best_other_order_less_best_altermagnet_meV_per_magnetic_atom": 0.1}, "measured": ["Measured: ordered moment 4.21 μB (for Mn, 2 K, neutron powder diffraction)."], "structure": {"cell": {"a": 8.991, "b": 5.451, "c": 9.14, "beta": 90.56}, "sites": [["Rb", "2a", 0.0094, 0, 0.2012], ["Rb", "2a", 0.4891, 0.4584, 0.6907], ["Mn", "2a", 0.1612, 0.015, 0.5686], ["Mn", "2a", 0.3265, 0.4534, 0.091], ["P", "2a", 0.2048, 0.4731, 0.4236], ["P", "2a", 0.3014, 0.9554, 0.8993], ["O", "2a", 0.0518, 0.3884, 0.4848], ["O", "2a", 0.1884, 0.0631, 0.7889], ["O", "2a", 0.1879, 0.5337, 0.2598], ["O", "2a", 0.2652, 0.6962, 0.5073], ["O", "2a", 0.2675, 0.6801, 0.9231], ["O", "2a", 0.2867, 0.0913, 0.047], ["O", "2a", 0.3067, 0.2497, 0.4505], ["O", "2a", 0.4599, -0.0139, 0.8391]], "relaxed_in": "r²SCAN+U (U = 1.7 eV on Mn)", "starting_structure": "a calculated one from the Materials Project"}, "ground_state": {"method": "r²SCAN+U", "program": "dft", "energy_above_hull_meV_per_atom": 0, "magnetic_order": "antiferromagnetic"}, "notes_on_the_results": {"notes": ["In the calculated order, spins are opposed in all of the Mn1–Mn1 pairs at 4.16 Å and in all of the Mn2–Mn2 pairs at 4.48 Å. An element's sites are numbered as they come in the structure. The real crystal's pattern can be another.", "It is an altermagnet, of d-wave type. No translation or inversion takes one spin's atoms to the other's, but a twofold screw rotation does. So the two spins' bands are split, with a sign that changes across two surfaces through Γ. Of the orders that were searched, the best that isn't an altermagnet lies within 0.5 meV per Mn of it, which is too close to rank. That compares the best order of each sort on the structure and k-points of the search's rougher runs, and so leaves out what each gains by relaxing. An order that alternates from cell to cell is no altermagnet. For each of the 7 distinct ways to double the cell, the one that is most like this order was also run, with no atom moved from this order's own relaxed structure. The lowest of those, which alternates across the (1 0 −1) planes, lies within 0.5 meV per Mn of it, which is too close to rank. The energy that is given for the best other order counts the lowest of the doubled cells too.", "The splittings leave out spin–orbit coupling, and are between each band and the same band of the other spin at its k-point. The largest splitting found in the top 1 eV of the filled states is 0.055 eV, between −0.65 and −0.59 eV from the valence top, at a point near k = (0.25, 0.25, 0.25). Bands are paired in order of energy, which understates a splitting where they cross. Here k is in the reciprocal axes of the conventional cell.", "The remaining notes are on the crystal's structure and ground state.", "In rougher runs, whose k-points may differ, another magnetic order has nearly the lowest one's energy, and a gap in r²SCAN+U that is about 0.3 eV narrower."]}, "run_times": {"this_property": ["r²SCAN+U single point, 8 runs (spin-polarised): from 41 s to 82 s (both of those: 56 atoms, 32 k-points) on 16 vCPUs (AMD EPYC), summing to 8.9 min."]}}